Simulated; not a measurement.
{"formula": "In2SnSe4", "space_group": "P-42m", "property": "band gap under pressure", "method": {"name": "r²SCAN+rVV10, from cells of slightly less and more volume with the shape and atoms relaxed, at 0 K", "program": "dft", "known_error": "In our tests of r²SCAN on nine mostly stiff crystals without moments, the gap's dE/d ln V was on average 1.0 eV from the measured one and its dE/dP 7 meV per GPa, though a soft crystal's error per GPa can be many times that."}, "notes": ["The slopes leave out spin–orbit coupling, which can change them.", "The remaining notes are on the crystal's structure and ground state.", "With spin–orbit coupling a gap in r²SCAN+rVV10 is usually too narrow, so it needn't be nearer the real one than the gap without."], "caution": "Some of these results are doubtful; see the notes after them.", "structure": {"cell": {"a": 5.786, "c": 6.776}, "sites": [["In", "2e", 0.5, 0, 0], ["Sn", "1b", 0.5, 0.5, 0.5], ["Se", "4n", 0.2235, 0.2235, 0.2366]], "relaxed_in": "r²SCAN+rVV10", "starting_structure": "a calculated one from the Alexandria database"}, "values": {"gap_slope_with_pressure_meV_per_GPa": -67.8, "gap_slope_with_log_volume_eV": 1.94, "least_direct_gap_slope_with_log_volume_eV": 2.99, "hydrostatic_bulk_modulus_GPa": 28.5}, "ground_state": {"method": "r²SCAN+rVV10", "program": "dft", "energy_above_hull_meV_per_atom": 133, "band_gap_eV": 0.48, "band_gap_with_spin_orbit_eV": 0.37, "magnetic_order": "none"}, "notes_on_the_results": {"notes": ["With 2% less and more volume (steps of 0.02 in ln V), and the shape and atoms relaxed, the pressure changes by +0.59 and −0.55 GPa, which is a bulk modulus of 28.5 GPa. Each 1% of volume changes a by 0.26% and c by 0.48%.", "The r²SCAN+rVV10 gap changes by −39 meV when squeezed and by +38 meV when stretched, so dE/d ln V is 1.94 eV and dE/dP is −67.8 meV per GPa.", "The least direct gap changes by −60 meV when squeezed and by +59 meV when stretched, so its dE/d ln V is 2.99 eV and its dE/dP is −104.7 meV per GPa.", "In this method a strain lowers the structure's energy, so it is mechanically unstable, and these results are for it with its symmetry kept.", "The remaining notes are on the crystal's structure and ground state.", "Another structure of this formula, one from Alexandria in space group C2/m, lies 95 meV per atom below the crystal.", "In r²SCAN+rVV10, a gap as narrow as this crystal's is often half the real one, or less."]}, "run_times": {"this_property": ["r²SCAN+rVV10 relaxation in a fixed cell, 7 runs (7 atoms, 192 k-points): from 6 s (1 step) to 24 s (3 steps) on 16 vCPUs, summing to 78 s.", "r²SCAN+rVV10 single point with band energies, 3 runs (7 atoms, 96 k-points, bands at 55 k-points): 32 to 34 s each on 4 vCPUs (Intel Xeon), summing to 99 s.", "Together these used 27 vCPU-minutes."]}}